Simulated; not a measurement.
{"material": "CuAu(101) on TiSi(210) (FeB structure)", "family": "metal films on silicides and a germanide", "design": {"metal": "CuAu(101)", "substrate": "TiSi(210)"}, "interface": "CuAu(101) on TiSi(210) (FeB structure)", "metal_structure": "L1₀", "model": "A clean film on a clean face, at 0 K. It is strained to a common cell with at least six of its atoms to a layer, and never to a smaller one or a multiple of that, even where the two lattices match, so it usually meets the face at many different sites. The work of adhesion is the work to part them, or twice the metal's surface energy if that is less. The contact angle follows from it by the Young–Dupré equation.", "method": "r²SCAN+rVV10 with PAW at 450 eV, in the DFT code. The learned potential PET-MAD searched for the face's reconstruction and the film's placing, and DFT relaxed the lowest that it found, with the ceramic's lower half held and the film's outer layers rigid. There is no dipole correction. Each material's crystal and surface energy, and an insulator's band edges, were calculated once beforehand, and aren't among this design's timed runs.", "check_against_measurements": {"summary": "No measurement of wetting was found for these crystals, so the values are unchecked. On insulating oxides and halides, the same method's changes were 0.73 J/m² off, against 0.84 for predicting none.", "properties": {}}, "warnings": ["The film is perfectly ordered, and none of its elements is let gather at a face. Its contact angle is only formal."], "work_of_adhesion_J_per_m2": 2.59, "work_to_part_J_per_m2": 2.59, "work_to_part_before_sides_relax_J_per_m2": 2.87, "work_to_part_by_PET_MAD_J_per_m2": 2.18, "given_back_as_sides_relax_J_per_m2": {"film": 0.21, "ceramic": 0.07}, "contact_angle_degrees": 33, "metal_surface_energy_J_per_m2": 1.41, "ceramic_surface_energy_mean_of_both_faces_J_per_m2": 1.82, "first_layer_above_highest_ceramic_atom_angstrom": 1.8, "first_layer_to_nearest_ceramic_atom": {"Au–Si": {"least_angstrom": 2.43, "mean_angstrom": 2.68, "film_atoms": 11, "film_atoms_near_the_least": 7, "near_means_within_angstrom": 0.35}, "Au–Ti": {"least_angstrom": 2.63, "mean_angstrom": 2.85, "film_atoms": 11, "film_atoms_near_the_least": 9, "near_means_within_angstrom": 0.35}, "Cu–Si": {"least_angstrom": 2.29, "mean_angstrom": 2.44, "film_atoms": 11, "film_atoms_near_the_least": 9, "near_means_within_angstrom": 0.35}, "Cu–Ti": {"least_angstrom": 2.59, "mean_angstrom": 2.78, "film_atoms": 11, "film_atoms_near_the_least": 10, "near_means_within_angstrom": 0.35}}, "in_the_top_angstrom_of_a_cell_of_the_bare_face": "4 Si and 4 Ti", "area_angstrom2": 145.5, "film_principal_strains": [0.024, 0.0006], "angle_as_laid_between_film_shortest_in_plane_bond_and_face_shortest_repeat_degrees": 41.0, "k_mesh": [3, 2, 1], "crystals": ["TiSi is indexed in Pnma, with a = 6.490 Å, b = 3.627 Å, c = 4.982 Å, as DFT relaxed it. It started from the Materials Project's entry mp-7092, which PET-MAD relaxed first.", "CuAu is indexed in P4/mmm, with a = 2.845 Å, c = 3.533 Å, as DFT relaxed it. It started from the Crystallography Open Database's entry 9004223, which PET-MAD relaxed first."], "structure_relaxed_by_PET_MAD": {"cell_angstrom": [[-9.734, 0.0, 0.0], [0.0, -14.945, 0.0], [0.0, 0.0, 27.832]], "elements": ["Si", "Si", "Si", "Si", "Si", "Si", "Ti", "Ti", "Ti", "Ti", "Ti", "Ti", "Ti", "Ti", "Ti", "Ti", "Ti", "Ti", "Si", "Si", "Si", "Si", "Si", "Si", "Si", "Si", "Si", "Si", "Si", "Si", "Ti", "Ti", "Ti", "Ti", "Ti", "Ti", "Ti", "Ti", "Ti", "Ti", "Ti", "Ti", "Si", "Si", "Si", "Si", "Si", "Si", "Si", "Si", "Si", "Si", "Si", "Si", "Ti", "Ti", "Ti", "Ti", "Ti", "Ti", "Ti", "Ti", "Ti", "Ti", "Ti", "Ti", "Si", "Si", "Si", "Si", "Si", "Si", "Si", "Si", "Si", "Si", "Si", "Si", "Ti", "Ti", "Ti", "Ti", "Ti", "Ti", "Ti", "Ti", "Ti", "Ti", "Ti", "Ti", "Si", "Si", "Si", "Si", "Si", "Si", "Cu", "Cu", "Cu", "Cu", "Cu", "Cu", "Cu", "Cu", "Cu", "Cu", "Cu", "Au", "Au", "Au", "Au", "Au", "Au", "Au", "Au", "Au", "Au", "Au", "Cu", "Cu", "Cu", "Cu", "Cu", "Cu", "Cu", "Cu", "Cu", "Cu", "Cu", "Au", "Au", "Au", "Au", "Au", "Au", "Au", "Au", "Au", "Au", "Au", "Cu", "Cu", "Cu", "Cu", "Cu", "Cu", "Cu", "Cu", "Cu", "Cu", "Cu", "Au", "Au", "Au", "Au", "Au", "Au", "Au", "Au", "Au", "Au", "Au", "Cu", "Cu", "Cu", "Cu", "Cu", "Cu", "Cu", "Cu", "Cu", "Cu", "Cu", "Au", "Au", "Au", "Au", "Au", "Au", "Au", "Au", "Au", "Au", "Au"], "positions_angstrom": [[-8.055, -9.215, 5.5], [-8.055, -4.233, 5.5], [-8.055, -14.197, 5.5], [-3.188, -8.224, 5.5], [-3.188, -3.242, 5.5], [-3.188, -13.206, 5.5], [-5.55, -9.362, 5.908], [-5.55, -4.381, 5.908], [-5.55, -14.344, 5.908], [-0.683, -8.076, 5.908], [-0.683, -3.094, 5.908], [-0.683, -13.058, 5.908], [-7.527, -6.827, 6.324], [-7.527, -1.845, 6.324], [-7.527, -11.809, 6.324], [-2.659, -5.629, 6.324], [-2.659, -0.648, 6.324], [-2.659, -10.611, 6.324], [-0.09, -5.647, 6.177], [-0.09, -0.666, 6.177], [-0.09, -10.629, 6.177], [-4.957, -6.809, 6.176], [-4.957, -1.827, 6.176], [-4.957, -11.791, 6.176], [-1.02, -9.289, 8.049], [-1.02, -4.307, 8.049], [-1.02, -14.27, 8.049], [-5.888, -8.148, 8.049], [-5.888, -3.167, 8.049], [-5.888, -13.13, 8.049], [-3.328, -8.11, 8.169], [-3.328, -3.128, 8.169], [-3.328, -13.092, 8.169], [-8.194, -9.326, 8.169], [-8.194, -4.345, 8.169], [-8.194, -14.308, 8.169], [-0.454, -6.833, 8.676], [-0.454, -1.851, 8.676], [-0.454, -11.814, 8.676], [-5.322, -5.622, 8.676], [-5.322, -0.64, 8.676], [-5.322, -10.604, 8.676], [-2.758, -5.704, 8.822], [-2.758, -0.722, 8.822], [-2.758, -10.685, 8.822], [-7.625, -6.751, 8.822], [-7.625, -1.769, 8.822], [-7.625, -11.733, 8.822], [-8.538, -8.22, 10.472], [-8.552, -3.235, 10.456], [-8.533, -13.208, 10.463], [-3.669, -9.207, 10.465], [-3.681, -4.234, 10.46], [-3.673, -14.201, 10.472], [-5.99, -8.099, 10.632], [-5.997, -3.117, 10.611], [-5.983, -13.076, 10.638], [-1.123, -9.336, 10.639], [-1.13, -4.359, 10.642], [-1.116, -14.332, 10.603], [-3.084, -6.816, 11.15], [-3.103, -1.842, 11.161], [-3.089, -11.799, 11.147], [-7.964, -5.635, 11.136], [-7.965, -0.657, 11.169], [-7.943, -10.612, 11.151], [-5.405, -5.669, 11.215], [-5.413, -0.675, 11.218], [-5.394, -10.629, 11.219], [-0.531, -6.8, 11.239], [-0.546, -1.804, 11.224], [-0.515, -11.755, 11.197], [-1.43, -8.168, 13.051], [-1.472, -3.14, 13.022], [-1.461, -13.141, 12.861], [-6.292, -9.276, 13.067], [-6.344, -4.311, 12.976], [-6.321, -14.282, 13.069], [-8.608, -8.15, 13.041], [-8.647, -3.133, 12.999], [-8.631, -13.114, 13.021], [-3.734, -9.336, 13.024], [-3.791, -4.351, 13.007], [-3.757, -14.336, 13.046], [-5.735, -6.814, 13.41], [-5.809, -1.9, 13.342], [-5.691, -11.854, 13.354], [-0.883, -5.566, 13.402], [-0.931, -0.582, 13.397], [-0.851, -10.616, 13.398], [-3.212, -6.78, 13.778], [-3.339, -1.837, 13.792], [-3.175, -11.755, 13.768], [-8.134, -5.679, 13.748], [-8.131, -0.749, 13.788], [-8.025, -10.752, 13.752], [-12.964, -8.316, 15.666], [-8.481, -6.949, 15.693], [-13.746, -20.515, 15.649], [-12.104, -10.801, 15.722], [-7.65, -9.438, 15.658], [-11.315, -13.222, 15.207], [-16.645, -12.47, 15.599], [-9.941, -16.821, 15.499], [-15.493, -15.109, 15.428], [-9.253, -19.307, 15.545], [-14.456, -17.811, 15.576], [-14.765, -10.311, 15.588], [-10.254, -8.882, 15.579], [-15.502, -7.634, 15.89], [-13.966, -13.054, 15.633], [-9.361, -11.566, 15.74], [-12.346, -15.535, 15.767], [-8.868, -14.345, 15.664], [-11.9, -18.56, 15.536], [-7.339, -17.183, 15.68], [-11.158, -21.235, 15.876], [-16.261, -19.857, 15.669], [-14.673, -8.932, 17.961], [-10.218, -7.499, 17.947], [-15.572, -21.009, 17.956], [-13.843, -11.538, 17.88], [-9.418, -10.151, 17.925], [-12.989, -14.215, 17.927], [-8.539, -12.946, 17.91], [-12.014, -17.047, 17.893], [-7.638, -15.603, 17.858], [-11.142, -19.64, 17.922], [-16.409, -18.35, 17.915], [-12.014, -9.479, 17.922], [-7.594, -8.152, 17.956], [-12.941, -6.796, 17.95], [-11.187, -12.242, 17.836], [-16.505, -10.899, 17.841], [-10.33, -14.979, 17.898], [-15.619, -13.611, 17.832], [-9.307, -17.676, 17.862], [-14.662, -16.284, 17.784], [-8.474, -20.369, 17.896], [-13.768, -19.001, 17.868], [-12.026, -8.007, 20.116], [-7.601, -6.648, 20.116], [-12.911, -20.235, 20.116], [-11.141, -10.724, 20.116], [-16.45, -9.366, 20.116], [-10.256, -13.442, 20.116], [-15.566, -12.083, 20.116], [-9.371, -16.159, 20.116], [-14.681, -14.8, 20.116], [-8.486, -18.876, 20.116], [-13.796, -17.518, 20.116], [-13.796, -10.045, 20.116], [-9.371, -8.686, 20.116], [-14.681, -7.328, 20.116], [-12.911, -12.762, 20.116], [-8.486, -11.404, 20.116], [-12.026, -15.48, 20.116], [-7.601, -14.121, 20.116], [-11.141, -18.197, 20.116], [-16.45, -16.838, 20.116], [-10.256, -20.914, 20.116], [-15.566, -19.556, 20.116], [-13.767, -8.542, 22.332], [-9.342, -7.183, 22.332], [-14.652, -20.77, 22.332], [-12.882, -11.259, 22.332], [-8.457, -9.9, 22.332], [-11.997, -13.976, 22.332], [-7.572, -12.618, 22.332], [-11.112, -16.694, 22.332], [-16.422, -15.335, 22.332], [-10.227, -19.411, 22.332], [-15.536, -18.052, 22.332], [-11.112, -9.221, 22.332], [-16.422, -7.862, 22.332], [-11.997, -6.504, 22.332], [-10.227, -11.938, 22.332], [-15.536, -10.58, 22.332], [-9.342, -14.656, 22.332], [-14.652, -13.297, 22.332], [-8.457, -17.373, 22.332], [-13.767, -16.014, 22.332], [-7.572, -20.09, 22.332], [-12.882, -18.732, 22.332]]}, "structure_relaxed_by_DFT": {"cell_angstrom": [[-9.734, 0.0, 0.0], [0.0, -14.945, 0.0], [0.0, 0.0, 27.832]], "elements": ["Si", "Si", "Si", "Si", "Si", "Si", "Ti", "Ti", "Ti", "Ti", "Ti", "Ti", "Ti", "Ti", "Ti", "Ti", "Ti", "Ti", "Si", "Si", "Si", "Si", "Si", "Si", "Si", "Si", "Si", "Si", "Si", "Si", "Ti", "Ti", "Ti", "Ti", "Ti", "Ti", "Ti", "Ti", "Ti", "Ti", "Ti", "Ti", "Si", "Si", "Si", "Si", "Si", "Si", "Si", "Si", "Si", "Si", "Si", "Si", "Ti", "Ti", "Ti", "Ti", "Ti", "Ti", "Ti", "Ti", "Ti", "Ti", "Ti", "Ti", "Si", "Si", "Si", "Si", "Si", "Si", "Si", "Si", "Si", "Si", "Si", "Si", "Ti", "Ti", "Ti", "Ti", "Ti", "Ti", "Ti", "Ti", "Ti", "Ti", "Ti", "Ti", "Si", "Si", "Si", "Si", "Si", "Si", "Cu", "Cu", "Cu", "Cu", "Cu", "Cu", "Cu", "Cu", "Cu", "Cu", "Cu", "Au", "Au", "Au", "Au", "Au", "Au", "Au", "Au", "Au", "Au", "Au", "Cu", "Cu", "Cu", "Cu", "Cu", "Cu", "Cu", "Cu", "Cu", "Cu", "Cu", "Au", "Au", "Au", "Au", "Au", "Au", "Au", "Au", "Au", "Au", "Au", "Cu", "Cu", "Cu", "Cu", "Cu", "Cu", "Cu", "Cu", "Cu", "Cu", "Cu", "Au", "Au", "Au", "Au", "Au", "Au", "Au", "Au", "Au", "Au", "Au", "Cu", "Cu", "Cu", "Cu", "Cu", "Cu", "Cu", "Cu", "Cu", "Cu", "Cu", "Au", "Au", "Au", "Au", "Au", "Au", "Au", "Au", "Au", "Au", "Au"], "positions_angstrom": [[-8.055, -9.215, 5.5], [-8.055, -4.233, 5.5], [-8.055, -14.197, 5.5], [-3.188, -8.224, 5.5], [-3.188, -3.242, 5.5], [-3.188, -13.206, 5.5], [-5.55, -9.362, 5.908], [-5.55, -4.381, 5.908], [-5.55, -14.344, 5.908], [-0.683, -8.076, 5.908], [-0.683, -3.094, 5.908], [-0.683, -13.058, 5.908], [-7.527, -6.827, 6.324], [-7.527, -1.845, 6.324], [-7.527, -11.809, 6.324], [-2.659, -5.629, 6.324], [-2.659, -0.648, 6.324], [-2.659, -10.611, 6.324], [-0.09, -5.647, 6.177], [-0.09, -0.666, 6.177], [-0.09, -10.629, 6.177], [-4.957, -6.809, 6.176], [-4.957, -1.827, 6.176], [-4.957, -11.791, 6.176], [-1.02, -9.289, 8.049], [-1.02, -4.307, 8.049], [-1.02, -14.27, 8.049], [-5.888, -8.148, 8.049], [-5.888, -3.167, 8.049], [-5.888, -13.13, 8.049], [-3.328, -8.11, 8.169], [-3.328, -3.128, 8.169], [-3.328, -13.092, 8.169], [-8.194, -9.326, 8.169], [-8.194, -4.345, 8.169], [-8.194, -14.308, 8.169], [-0.454, -6.833, 8.676], [-0.454, -1.851, 8.676], [-0.454, -11.814, 8.676], [-5.322, -5.622, 8.676], [-5.322, -0.64, 8.676], [-5.322, -10.604, 8.676], [-2.758, -5.704, 8.822], [-2.758, -0.722, 8.822], [-2.758, -10.685, 8.822], [-7.625, -6.751, 8.822], [-7.625, -1.769, 8.822], [-7.625, -11.733, 8.822], [-8.579, -8.21, 10.459], [-8.587, -3.228, 10.445], [-8.562, -13.2, 10.452], [-3.708, -9.221, 10.453], [-3.719, -4.252, 10.456], [-3.707, -14.208, 10.46], [-6.029, -8.112, 10.637], [-6.025, -3.122, 10.611], [-6.01, -13.076, 10.643], [-1.157, -9.335, 10.649], [-1.161, -4.361, 10.64], [-1.146, -14.334, 10.608], [-3.142, -6.83, 11.108], [-3.154, -1.851, 11.134], [-3.14, -11.808, 11.132], [-8.018, -5.626, 11.099], [-8.016, -0.651, 11.154], [-7.993, -10.607, 11.124], [-5.452, -5.683, 11.22], [-5.456, -0.672, 11.211], [-5.439, -10.629, 11.22], [-0.582, -6.806, 11.236], [-0.587, -1.807, 11.217], [-0.559, -11.768, 11.192], [-1.505, -8.17, 13.052], [-1.547, -3.15, 12.966], [-1.531, -13.15, 12.846], [-6.369, -9.303, 13.076], [-6.42, -4.312, 12.933], [-6.392, -14.289, 13.043], [-8.681, -8.146, 13.013], [-8.726, -3.129, 12.983], [-8.708, -13.134, 13.001], [-3.813, -9.329, 12.994], [-3.861, -4.349, 13.004], [-3.829, -14.333, 13.028], [-5.833, -6.837, 13.42], [-5.864, -1.903, 13.319], [-5.731, -11.867, 13.338], [-0.953, -5.57, 13.391], [-0.991, -0.59, 13.385], [-0.902, -10.617, 13.37], [-3.288, -6.773, 13.722], [-3.387, -1.823, 13.759], [-3.215, -11.728, 13.757], [-8.199, -5.675, 13.695], [-8.19, -0.776, 13.78], [-8.085, -10.796, 13.708], [-12.835, -8.319, 15.557], [-8.339, -6.91, 15.622], [-13.68, -20.424, 15.555], [-12.065, -10.767, 15.666], [-7.502, -9.308, 15.433], [-11.29, -13.174, 15.181], [-16.657, -12.498, 15.558], [-9.946, -16.726, 15.55], [-15.566, -15.013, 15.34], [-9.229, -19.25, 15.488], [-14.421, -17.775, 15.518], [-14.742, -10.266, 15.545], [-10.168, -8.814, 15.531], [-15.31, -7.539, 15.955], [-13.948, -13.023, 15.63], [-9.334, -11.488, 15.734], [-12.392, -15.501, 15.709], [-8.882, -14.302, 15.621], [-11.843, -18.5, 15.468], [-7.338, -17.139, 15.688], [-11.112, -21.18, 15.895], [-16.226, -19.794, 15.546], [-14.739, -8.997, 17.944], [-10.263, -7.526, 17.912], [-15.685, -20.936, 17.919], [-13.9, -11.522, 17.842], [-9.484, -10.137, 17.898], [-13.043, -14.218, 17.88], [-8.601, -12.952, 17.872], [-12.081, -17.045, 17.82], [-7.707, -15.563, 17.82], [-11.224, -19.604, 17.889], [-16.47, -18.377, 17.866], [-12.063, -9.463, 17.846], [-7.621, -8.158, 17.845], [-13.023, -6.802, 17.865], [-11.228, -12.238, 17.764], [-16.585, -10.896, 17.719], [-10.389, -14.993, 17.811], [-15.658, -13.596, 17.777], [-9.326, -17.678, 17.834], [-14.738, -16.272, 17.693], [-8.546, -20.374, 17.814], [-13.819, -18.989, 17.795], [-12.022, -7.982, 20.024], [-7.597, -6.623, 20.024], [-12.907, -20.21, 20.024], [-11.137, -10.699, 20.024], [-16.447, -9.341, 20.024], [-10.252, -13.417, 20.024], [-15.562, -12.058, 20.024], [-9.367, -16.134, 20.024], [-14.677, -14.775, 20.024], [-8.482, -18.851, 20.024], [-13.792, -17.493, 20.024], [-13.792, -10.02, 20.024], [-9.367, -8.661, 20.024], [-14.677, -7.303, 20.024], [-12.907, -12.737, 20.024], [-8.482, -11.379, 20.024], [-12.022, -15.455, 20.024], [-7.597, -14.096, 20.024], [-11.137, -18.172, 20.024], [-16.447, -16.813, 20.024], [-10.252, -20.889, 20.024], [-15.562, -19.531, 20.024], [-13.763, -8.516, 22.24], [-9.338, -7.158, 22.24], [-14.648, -20.744, 22.24], [-12.878, -11.234, 22.24], [-8.453, -9.875, 22.24], [-11.993, -13.951, 22.24], [-7.568, -12.592, 22.24], [-11.108, -16.668, 22.24], [-16.418, -15.31, 22.24], [-10.223, -19.386, 22.24], [-15.533, -18.027, 22.24], [-11.108, -9.196, 22.24], [-16.418, -7.837, 22.24], [-11.993, -6.478, 22.24], [-10.223, -11.913, 22.24], [-15.533, -10.554, 22.24], [-9.338, -14.63, 22.24], [-14.648, -13.272, 22.24], [-8.453, -17.348, 22.24], [-13.763, -15.989, 22.24], [-7.568, -20.065, 22.24], [-12.878, -18.706, 22.24]]}, "run_times": ["search of a film's placings with PET-MAD (184 atoms): 101 s on 16 vCPUs (AMD EPYC).", "r²SCAN+rVV10 relaxation of a slab, 5 runs (88 to 184 atoms): 113 to 1,129 s each on 16 vCPUs (AMD EPYC)."]}